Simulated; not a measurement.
{"formula": "Na2Al2Si3O10·2H2O", "space_group": "Fdd2", "property": "infrared spectrum", "method": {"name": "r²SCAN, from the harmonic vibrations at Γ and the Born charges", "program": "dft", "known_error": "In our tests of r²SCAN on 200 measured infrared and Raman lines of 41 crystals, half of the frequencies were within 1.6% and nine in ten within 7%, soft ones worst, but no intensity was compared with a measurement."}, "notes": ["By symmetry, the optical modes are 34A2, seen in Raman spectra alone; and 33A1 + 34B1 + 34B2, seen in both Raman and infrared spectra.", "Only a few kinds of bond are examined in naming a mode's motion, so it may also stretch others.", "The lines are at their harmonic, transverse frequencies. Stability away from Γ wasn't calculated. Intensities are areas, averaged over directions and for a mole of the formula as it's written. A relative one has the largest as 100, and is null where symmetry forbids the line. Brackets give the direction of the field that is absorbed. Only the main shares of the kinetic energy are given.", "Harmonic stretches of bonds to H lie several per cent above the real ones.", "The remaining notes are on the crystal's structure and ground state.", "The gap in r²SCAN is typically 20 to 30% too narrow, by our tests."], "caution": "Some of these results are doubtful; see the notes after them.", "structure": {"cell": {"a": 18.266, "b": 18.591, "c": 6.585}, "sites": [["Na", "16b", 0.0297, 0.2193, 0], ["Al", "16b", 0.0366, 0.4054, 0.2523], ["H", "16b", 0.051, 0.3562, 0.8309], ["H", "16b", 0.1026, 0.3118, 0.6875], ["Si", "8a", 0, 0, 0.3672], ["Si", "16b", 0.0975, 0.0382, 0.9944], ["O", "16b", 0.0225, 0.4308, 0.0002], ["O", "16b", 0.0449, 0.0978, 0.8914], ["O", "16b", 0.0559, 0.3108, 0.7567], ["O", "16b", 0.0702, 0.0226, 0.2277], ["O", "16b", 0.0687, 0.3167, 0.2577], ["O", "16b", 0.0984, 0.4641, 0.3672]], "relaxed_in": "r²SCAN", "starting_structure": "a measured one from the Crystallography Open Database"}, "values": {"infrared_active_lines": 101, "strongest_line_cm-1": 975, "its_intensity_km_per_mol": 1579, "total_intensity_km_per_mol": 14981, "highest_polar_longitudinal_frequency_cm-1": 3703, "lines": [{"frequency_cm-1": 54, "symmetry": "A2", "relative_intensity": null, "raman_active": true, "kinetic_energy": "O 90%"}, {"frequency_cm-1": 73, "symmetry": "A1 (∥ c)", "relative_intensity": 0, "raman_active": true, "kinetic_energy": "O 97%"}, {"frequency_cm-1": 90, "symmetry": "B1 (∥ a)", "relative_intensity": 0, "raman_active": true, "kinetic_energy": "O 72%"}, {"frequency_cm-1": 92, "symmetry": "B2 (∥ b)", "relative_intensity": 0, "raman_active": true, "kinetic_energy": "O 77%, Si 16%"}, {"frequency_cm-1": 100, "symmetry": "A2", "relative_intensity": null, "raman_active": true, "kinetic_energy": "O 47%, Na 25%, Si 15%"}, {"frequency_cm-1": 102, "symmetry": "A2", "relative_intensity": null, "raman_active": true, "kinetic_energy": "O 51%, Na 32%"}, {"frequency_cm-1": 106, "symmetry": "B1 (∥ a)", "relative_intensity": 0, "raman_active": true, "kinetic_energy": "O 82%"}, {"frequency_cm-1": 108, "symmetry": "B2 (∥ b)", "relative_intensity": 0, "raman_active": true, "kinetic_energy": "O 58%, Na 32%"}, {"frequency_cm-1": 111, "symmetry": "A1 (∥ c)", "relative_intensity": 0, "raman_active": true, "kinetic_energy": "Na 46%, O 43%"}, {"frequency_cm-1": 117, "symmetry": "B2 (∥ b)", "relative_intensity": 0, "raman_active": true, "kinetic_energy": "O 79%"}, {"frequency_cm-1": 122, "symmetry": "B1 (∥ a)", "relative_intensity": 0, "raman_active": true, "kinetic_energy": "O 57%, Na 31%"}, {"frequency_cm-1": 125, "symmetry": "A1 (∥ c)", "relative_intensity": 0, "raman_active": true, "kinetic_energy": "O 57%, Na 25%"}, {"frequency_cm-1": 132, "symmetry": "A2", "relative_intensity": null, "raman_active": true, "kinetic_energy": "Na 46%, O 42%"}, {"frequency_cm-1": 136, "symmetry": "A1 (∥ c)", "relative_intensity": 4, "raman_active": true, "kinetic_energy": "O 79%", "motion": "shifts H₂O groups"}, {"frequency_cm-1": 137, "symmetry": "B1 (∥ a)", "relative_intensity": 0, "raman_active": true, "kinetic_energy": "O 49%, Na 37%"}, {"frequency_cm-1": 138, "symmetry": "B2 (∥ b)", "relative_intensity": 2, "raman_active": true, "kinetic_energy": "O 47%, Na 36%"}, {"frequency_cm-1": 141, "symmetry": "A2", "relative_intensity": null, "raman_active": true, "kinetic_energy": "O 81%", "motion": "shifts H₂O groups"}, {"frequency_cm-1": 143, "symmetry": "B2 (∥ b)", "relative_intensity": 1, "raman_active": true, "kinetic_energy": "O 76%"}, {"frequency_cm-1": 150, "symmetry": "A1 (∥ c)", "relative_intensity": 0, "raman_active": true, "kinetic_energy": "Na 67%, O 26%"}, {"frequency_cm-1": 153, "symmetry": "B1 (∥ a)", "relative_intensity": 0, "raman_active": true, "kinetic_energy": "O 67%"}, {"frequency_cm-1": 167, "symmetry": "A1 (∥ c)", "relative_intensity": 1, "raman_active": true, "kinetic_energy": "O 62%, Al 15%"}, {"frequency_cm-1": 168, "symmetry": "B2 (∥ b)", "relative_intensity": 0, "raman_active": true, "kinetic_energy": "O 48%, Na 35%"}, {"frequency_cm-1": 175, "symmetry": "B1 (∥ a)", "relative_intensity": 0, "raman_active": true, "kinetic_energy": "O 71%, Si 21%"}, {"frequency_cm-1": 180, "symmetry": "A2", "relative_intensity": null, "raman_active": true, "kinetic_energy": "O 45%, Na 44%"}, {"frequency_cm-1": 186, "symmetry": "B2 (∥ b)", "relative_intensity": 1, "raman_active": true, "kinetic_energy": "O 69%"}, {"frequency_cm-1": 186, "symmetry": "B1 (∥ a)", "relative_intensity": 2, "raman_active": true, "kinetic_energy": "O 47%, Na 29%"}, {"frequency_cm-1": 194, "symmetry": "A2", "relative_intensity": null, "raman_active": true, "kinetic_energy": "O 47%, Na 39%"}, {"frequency_cm-1": 204, "symmetry": "A1 (∥ c)", "relative_intensity": 0, "raman_active": true, "kinetic_energy": "O 46%, Na 36%"}, {"frequency_cm-1": 209, "symmetry": "B1 (∥ a)", "relative_intensity": 0, "raman_active": true, "kinetic_energy": "Na 60%, O 35%"}, {"frequency_cm-1": 210, "symmetry": "A2", "relative_intensity": null, "raman_active": true, "kinetic_energy": "O 52%, Na 23%, Si 16%"}, {"frequency_cm-1": 211, "symmetry": "B2 (∥ b)", "relative_intensity": 2, "raman_active": true, "kinetic_energy": "Na 78%, O 17%"}, {"frequency_cm-1": 216, "symmetry": "A1 (∥ c)", "relative_intensity": 0, "raman_active": true, "kinetic_energy": "O 58%, Na 31%"}, {"frequency_cm-1": 219, "symmetry": "A2", "relative_intensity": null, "raman_active": true, "kinetic_energy": "O 53%, Na 32%"}, {"frequency_cm-1": 222, "symmetry": "B1 (∥ a)", "relative_intensity": 1, "raman_active": true, "kinetic_energy": "O 58%, Na 26%"}, {"frequency_cm-1": 225, "symmetry": "B2 (∥ b)", "relative_intensity": 2, "raman_active": true, "kinetic_energy": "O 66%, Na 19%"}, {"frequency_cm-1": 243, "symmetry": "A1 (∥ c)", "relative_intensity": 1, "raman_active": true, "kinetic_energy": "O 46%, Si 19%, Al 19%"}, {"frequency_cm-1": 245, "symmetry": "A2", "relative_intensity": null, "raman_active": true, "kinetic_energy": "O 55%, Na 41%"}, {"frequency_cm-1": 246, "symmetry": "B2 (∥ b)", "relative_intensity": 0, "raman_active": true, "kinetic_energy": "O 73%"}, {"frequency_cm-1": 250, "symmetry": "B1 (∥ a)", "relative_intensity": 0, "raman_active": true, "kinetic_energy": "O 66%, Na 27%"}, {"frequency_cm-1": 251, "symmetry": "A1 (∥ c)", "relative_intensity": 1, "raman_active": true, "kinetic_energy": "Na 52%, O 44%"}, {"frequency_cm-1": 271, "symmetry": "A1 (∥ c)", "relative_intensity": 0, "raman_active": true, "kinetic_energy": "O 82%"}, {"frequency_cm-1": 271, "symmetry": "B2 (∥ b)", "relative_intensity": 4, "raman_active": true, "kinetic_energy": "O 43%, Na 30%"}, {"frequency_cm-1": 278, "symmetry": "B1 (∥ a)", "relative_intensity": 1, "raman_active": true, "kinetic_energy": "O 60%, Si 19%, Al 17%"}, {"frequency_cm-1": 282, "symmetry": "B2 (∥ b)", "relative_intensity": 0, "raman_active": true, "kinetic_energy": "O 57%, Na 19%"}, {"frequency_cm-1": 282, "symmetry": "A2", "relative_intensity": null, "raman_active": true, "kinetic_energy": "O 85%"}, {"frequency_cm-1": 285, "symmetry": "B1 (∥ a)", "relative_intensity": 3, "raman_active": true, "kinetic_energy": "O 72%, Na 21%"}, {"frequency_cm-1": 292, "symmetry": "B1 (∥ a)", "relative_intensity": 3, "raman_active": true, "kinetic_energy": "O 58%, Si 15%"}, {"frequency_cm-1": 297, "symmetry": "B2 (∥ b)", "relative_intensity": 0, "raman_active": true, "kinetic_energy": "O 84%"}, {"frequency_cm-1": 305, "symmetry": "A2", "relative_intensity": null, "raman_active": true, "kinetic_energy": "O 64%, Al 19%, Si 16%"}, {"frequency_cm-1": 307, "symmetry": "A1 (∥ c)", "relative_intensity": 0, "raman_active": true, "kinetic_energy": "O 89%"}, {"frequency_cm-1": 318, "symmetry": "A2", "relative_intensity": null, "raman_active": true, "kinetic_energy": "O 74%"}, {"frequency_cm-1": 324, "symmetry": "B2 (∥ b)", "relative_intensity": 10, "raman_active": true, "kinetic_energy": "O 74%, Al 20%"}, {"frequency_cm-1": 332, "symmetry": "B1 (∥ a)", "relative_intensity": 0, "raman_active": true, "kinetic_energy": "O 80%"}, {"frequency_cm-1": 337, "symmetry": "A2", "relative_intensity": null, "raman_active": true, "kinetic_energy": "O 80%"}, {"frequency_cm-1": 343, "symmetry": "A1 (∥ c)", "relative_intensity": 8, "raman_active": true, "kinetic_energy": "O 70%, Al 20%"}, {"frequency_cm-1": 357, "symmetry": "B2 (∥ b)", "relative_intensity": 6, "raman_active": true, "kinetic_energy": "O 71%, Al 16%"}, {"frequency_cm-1": 357, "symmetry": "B1 (∥ a)", "relative_intensity": 16, "raman_active": true, "kinetic_energy": "Al 48%, O 44%"}, {"frequency_cm-1": 360, "symmetry": "A1 (∥ c)", "relative_intensity": 0, "raman_active": true, "kinetic_energy": "O 93%"}, {"frequency_cm-1": 376, "symmetry": "A2", "relative_intensity": null, "raman_active": true, "kinetic_energy": "O 77%"}, {"frequency_cm-1": 401, "symmetry": "A2", "relative_intensity": null, "raman_active": true, "kinetic_energy": "O 71%, Si 26%"}, {"frequency_cm-1": 406, "symmetry": "B1 (∥ a)", "relative_intensity": 0, "raman_active": true, "kinetic_energy": "O 86%"}, {"frequency_cm-1": 408, "symmetry": "A2", "relative_intensity": null, "raman_active": true, "kinetic_energy": "O 45%, Al 31%, Si 22%"}, {"frequency_cm-1": 408, "symmetry": "B2 (∥ b)", "relative_intensity": 7, "raman_active": true, "kinetic_energy": "O 76%"}, {"frequency_cm-1": 411, "symmetry": "A1 (∥ c)", "relative_intensity": 37, "raman_active": true, "kinetic_energy": "O 75%, Si 20%"}, {"frequency_cm-1": 417, "symmetry": "B2 (∥ b)", "relative_intensity": 4, "raman_active": true, "kinetic_energy": "O 66%, Si 20%"}, {"frequency_cm-1": 422, "symmetry": "B1 (∥ a)", "relative_intensity": 6, "raman_active": true, "kinetic_energy": "O 76%"}, {"frequency_cm-1": 438, "symmetry": "B2 (∥ b)", "relative_intensity": 0, "raman_active": true, "kinetic_energy": "O 68%, Si 22%"}, {"frequency_cm-1": 439, "symmetry": "A1 (∥ c)", "relative_intensity": 4, "raman_active": true, "kinetic_energy": "O 52%, Al 31%, Si 17%"}, {"frequency_cm-1": 442, "symmetry": "B1 (∥ a)", "relative_intensity": 3, "raman_active": true, "kinetic_energy": "O 69%, Si 23%"}, {"frequency_cm-1": 483, "symmetry": "A1 (∥ c)", "relative_intensity": 17, "raman_active": true, "kinetic_energy": "O 82%"}, {"frequency_cm-1": 491, "symmetry": "A2", "relative_intensity": null, "raman_active": true, "kinetic_energy": "O 92%"}, {"frequency_cm-1": 522, "symmetry": "A2", "relative_intensity": null, "raman_active": true, "kinetic_energy": "H 79%", "motion": "turns H₂O groups"}, {"frequency_cm-1": 524, "symmetry": "B2 (∥ b)", "relative_intensity": 10, "raman_active": true, "kinetic_energy": "H 71%, O 19%", "motion": "turns H₂O groups"}, {"frequency_cm-1": 528, "symmetry": "A1 (∥ c)", "relative_intensity": 4, "raman_active": true, "kinetic_energy": "O 80%, H 15%"}, {"frequency_cm-1": 532, "symmetry": "A2", "relative_intensity": null, "raman_active": true, "kinetic_energy": "O 79%"}, {"frequency_cm-1": 532, "symmetry": "B1 (∥ a)", "relative_intensity": 10, "raman_active": true, "kinetic_energy": "H 68%, O 20%", "motion": "turns H₂O groups"}, {"frequency_cm-1": 537, "symmetry": "A1 (∥ c)", "relative_intensity": 10, "raman_active": true, "kinetic_energy": "H 60%, O 30%", "motion": "turns H₂O groups"}, {"frequency_cm-1": 564, "symmetry": "B1 (∥ a)", "relative_intensity": 0, "raman_active": true, "kinetic_energy": "H 52%, O 24%, Si 15%"}, {"frequency_cm-1": 569, "symmetry": "A1 (∥ c)", "relative_intensity": 19, "raman_active": true, "kinetic_energy": "H 77%", "motion": "turns H₂O groups"}, {"frequency_cm-1": 571, "symmetry": "A2", "relative_intensity": null, "raman_active": true, "kinetic_energy": "H 56%, O 26%", "motion": "turns H₂O groups"}, {"frequency_cm-1": 579, "symmetry": "B1 (∥ a)", "relative_intensity": 26, "raman_active": true, "kinetic_energy": "O 51%, Al 23%, H 19%"}, {"frequency_cm-1": 584, "symmetry": "B2 (∥ b)", "relative_intensity": 5, "raman_active": true, "kinetic_energy": "H 75%, O 17%", "motion": "turns H₂O groups"}, {"frequency_cm-1": 593, "symmetry": "A2", "relative_intensity": null, "raman_active": true, "kinetic_energy": "O 44%, Al 33%"}, {"frequency_cm-1": 602, "symmetry": "A1 (∥ c)", "relative_intensity": 1, "raman_active": true, "kinetic_energy": "O 42%, Al 39%, Si 17%"}, {"frequency_cm-1": 605, "symmetry": "B2 (∥ b)", "relative_intensity": 14, "raman_active": true, "kinetic_energy": "O 58%, Si 24%"}, {"frequency_cm-1": 628, "symmetry": "B1 (∥ a)", "relative_intensity": 12, "raman_active": true, "kinetic_energy": "H 29%, O 28%, Al 21%"}, {"frequency_cm-1": 631, "symmetry": "B2 (∥ b)", "relative_intensity": 7, "raman_active": true, "kinetic_energy": "O 39%, Si 26%, Al 22%"}, {"frequency_cm-1": 648, "symmetry": "A2", "relative_intensity": null, "raman_active": true, "kinetic_energy": "O 34%, H 24%, Si 21%"}, {"frequency_cm-1": 668, "symmetry": "A1 (∥ c)", "relative_intensity": 6, "raman_active": true, "kinetic_energy": "Si 46%, O 22%, Al 17%"}, {"frequency_cm-1": 685, "symmetry": "B2 (∥ b)", "relative_intensity": 12, "raman_active": true, "kinetic_energy": "Al 47%, O 25%, Si 24%"}, {"frequency_cm-1": 700, "symmetry": "A2", "relative_intensity": null, "raman_active": true, "kinetic_energy": "Si 48%, Al 30%, O 17%"}, {"frequency_cm-1": 703, "symmetry": "A1 (∥ c)", "relative_intensity": 4, "raman_active": true, "kinetic_energy": "Al 35%, Si 34%, O 27%"}, {"frequency_cm-1": 703, "symmetry": "B1 (∥ a)", "relative_intensity": 0, "raman_active": true, "kinetic_energy": "Al 34%, O 29%, Si 20%"}, {"frequency_cm-1": 719, "symmetry": "B1 (∥ a)", "relative_intensity": 0, "raman_active": true, "kinetic_energy": "O 36%, Si 34%, Al 29%"}, {"frequency_cm-1": 720, "symmetry": "A1 (∥ c)", "relative_intensity": 1, "raman_active": true, "kinetic_energy": "Al 32%, O 31%, Si 21%"}, {"frequency_cm-1": 722, "symmetry": "B2 (∥ b)", "relative_intensity": 3, "raman_active": true, "kinetic_energy": "Al 34%, O 31%, Si 29%"}, {"frequency_cm-1": 741, "symmetry": "B1 (∥ a)", "relative_intensity": 1, "raman_active": true, "kinetic_energy": "Si 47%, H 27%, O 18%"}, {"frequency_cm-1": 748, "symmetry": "B2 (∥ b)", "relative_intensity": 0, "raman_active": true, "kinetic_energy": "Si 50%, O 22%, H 17%"}, {"frequency_cm-1": 765, "symmetry": "A2", "relative_intensity": null, "raman_active": true, "kinetic_energy": "H 66%", "motion": "turns H₂O groups"}, {"frequency_cm-1": 768, "symmetry": "A1 (∥ c)", "relative_intensity": 1, "raman_active": true, "kinetic_energy": "H 77%", "motion": "turns H₂O groups"}, {"frequency_cm-1": 774, "symmetry": "A2", "relative_intensity": null, "raman_active": true, "kinetic_energy": "O 32%, Al 29%, H 23%"}, {"frequency_cm-1": 780, "symmetry": "B2 (∥ b)", "relative_intensity": 0, "raman_active": true, "kinetic_energy": "H 70%, Si 18%", "motion": "turns H₂O groups"}, {"frequency_cm-1": 786, "symmetry": "B1 (∥ a)", "relative_intensity": 2, "raman_active": true, "kinetic_energy": "H 57%, Si 23%", "motion": "turns H₂O groups"}, {"frequency_cm-1": 968, "symmetry": "B2 (∥ b)", "relative_intensity": 52, "raman_active": true, "kinetic_energy": "O 74%, Si 21%", "motion": "stretches Si–O"}, {"frequency_cm-1": 970, "symmetry": "A1 (∥ c)", "relative_intensity": 41, "raman_active": true, "kinetic_energy": "O 75%, Si 22%", "motion": "stretches Si–O"}, {"frequency_cm-1": 975, "symmetry": "B1 (∥ a)", "relative_intensity": 100, "raman_active": true, "kinetic_energy": "O 67%, Si 30%", "motion": "stretches Si–O"}, {"frequency_cm-1": 975, "symmetry": "A2", "relative_intensity": null, "raman_active": true, "kinetic_energy": "O 77%, Si 16%", "motion": "stretches Si–O"}, {"frequency_cm-1": 984, "symmetry": "A1 (∥ c)", "relative_intensity": 83, "raman_active": true, "kinetic_energy": "O 69%, Si 28%", "motion": "stretches Si–O"}, {"frequency_cm-1": 993, "symmetry": "B1 (∥ a)", "relative_intensity": 1, "raman_active": true, "kinetic_energy": "O 78%, Si 18%", "motion": "stretches Si–O"}, {"frequency_cm-1": 1001, "symmetry": "B2 (∥ b)", "relative_intensity": 34, "raman_active": true, "kinetic_energy": "O 71%, Si 26%", "motion": "stretches Si–O"}, {"frequency_cm-1": 1007, "symmetry": "A2", "relative_intensity": null, "raman_active": true, "kinetic_energy": "O 67%, Si 30%", "motion": "stretches Si–O"}, {"frequency_cm-1": 1008, "symmetry": "A1 (∥ c)", "relative_intensity": 10, "raman_active": true, "kinetic_energy": "O 70%, Si 28%", "motion": "stretches Si–O"}, {"frequency_cm-1": 1018, "symmetry": "B2 (∥ b)", "relative_intensity": 2, "raman_active": true, "kinetic_energy": "O 69%, Si 28%", "motion": "stretches Si–O"}, {"frequency_cm-1": 1018, "symmetry": "B1 (∥ a)", "relative_intensity": 0, "raman_active": true, "kinetic_energy": "O 69%, Si 28%", "motion": "stretches Si–O"}, {"frequency_cm-1": 1039, "symmetry": "A2", "relative_intensity": null, "raman_active": true, "kinetic_energy": "O 72%, Si 22%", "motion": "stretches Si–O"}, {"frequency_cm-1": 1043, "symmetry": "A1 (∥ c)", "relative_intensity": 17, "raman_active": true, "kinetic_energy": "O 80%, Si 19%", "motion": "stretches Si–O"}, {"frequency_cm-1": 1064, "symmetry": "B1 (∥ a)", "relative_intensity": 33, "raman_active": true, "kinetic_energy": "O 81%, Si 16%", "motion": "stretches Si–O"}, {"frequency_cm-1": 1071, "symmetry": "B2 (∥ b)", "relative_intensity": 22, "raman_active": true, "kinetic_energy": "O 80%, Si 17%", "motion": "stretches Si–O"}, {"frequency_cm-1": 1082, "symmetry": "A2", "relative_intensity": null, "raman_active": true, "kinetic_energy": "O 83%", "motion": "stretches Si–O"}, {"frequency_cm-1": 1089, "symmetry": "A1 (∥ c)", "relative_intensity": 12, "raman_active": true, "kinetic_energy": "O 85%", "motion": "stretches Si–O"}, {"frequency_cm-1": 1096, "symmetry": "B2 (∥ b)", "relative_intensity": 26, "raman_active": true, "kinetic_energy": "O 70%, Si 27%", "motion": "stretches Si–O"}, {"frequency_cm-1": 1097, "symmetry": "A2", "relative_intensity": null, "raman_active": true, "kinetic_energy": "O 73%, Si 24%", "motion": "stretches Si–O"}, {"frequency_cm-1": 1118, "symmetry": "B1 (∥ a)", "relative_intensity": 3, "raman_active": true, "kinetic_energy": "O 68%, Si 30%", "motion": "stretches Si–O"}, {"frequency_cm-1": 1618, "symmetry": "A1 (∥ c)", "relative_intensity": 0, "raman_active": true, "kinetic_energy": "H 94%", "motion": "bends H₂O groups"}, {"frequency_cm-1": 1622, "symmetry": "B1 (∥ a)", "relative_intensity": 2, "raman_active": true, "kinetic_energy": "H 93%", "motion": "bends H₂O groups"}, {"frequency_cm-1": 1623, "symmetry": "B2 (∥ b)", "relative_intensity": 3, "raman_active": true, "kinetic_energy": "H 94%", "motion": "bends H₂O groups"}, {"frequency_cm-1": 1628, "symmetry": "A2", "relative_intensity": null, "raman_active": true, "kinetic_energy": "H 93%", "motion": "bends H₂O groups"}, {"frequency_cm-1": 3460, "symmetry": "B2 (∥ b)", "relative_intensity": 82, "raman_active": true, "kinetic_energy": "H 95%", "motion": "stretches O–H"}, {"frequency_cm-1": 3460, "symmetry": "B1 (∥ a)", "relative_intensity": 5, "raman_active": true, "kinetic_energy": "H 95%", "motion": "stretches O–H"}, {"frequency_cm-1": 3467, "symmetry": "A1 (∥ c)", "relative_intensity": 33, "raman_active": true, "kinetic_energy": "H 95%", "motion": "stretches O–H"}, {"frequency_cm-1": 3477, "symmetry": "A2", "relative_intensity": null, "raman_active": true, "kinetic_energy": "H 95%", "motion": "stretches O–H"}, {"frequency_cm-1": 3696, "symmetry": "B1 (∥ a)", "relative_intensity": 41, "raman_active": true, "kinetic_energy": "H 94%", "motion": "stretches O–H"}, {"frequency_cm-1": 3696, "symmetry": "A1 (∥ c)", "relative_intensity": 29, "raman_active": true, "kinetic_energy": "H 94%", "motion": "stretches O–H"}, {"frequency_cm-1": 3697, "symmetry": "B2 (∥ b)", "relative_intensity": 10, "raman_active": true, "kinetic_energy": "H 94%", "motion": "stretches O–H"}, {"frequency_cm-1": 3705, "symmetry": "A2", "relative_intensity": null, "raman_active": true, "kinetic_energy": "H 94%", "motion": "stretches O–H"}]}, "ground_state": {"method": "r²SCAN", "program": "dft", "energy_above_hull_meV_per_atom": 0, "magnetic_order": "none"}, "notes_on_the_results": {"notes": ["The second strongest line, at 984 cm⁻¹, is 83% as strong as the strongest, so a small error could make them change places.", "The Born charges, as means over directions and each element's atoms, are 1.07 for Na, 2.61 for Al, 0.51 for H, 3.03 for Si and −1.54 for O. A line's dipole needn't follow from the mean Born charges, since their principal values run from 0.20 to 1.08 for H and from −2.80 to −0.67 for O.", "The remaining notes are on the crystal's structure and ground state.", "Learned potentials relaxed some other structures of this formula and put them higher, and DFT didn't calculate them, so one may still be lower."]}, "run_times": {"this_property": ["r²SCAN DFPT Γ-point phonons, permittivity and Born charges with their ground state (46 atoms, 24 k-points, further k-points of its own for the field's response): 98 s on 16 vCPUs (AMD EPYC)."]}}